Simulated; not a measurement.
{"formula": "Ti2MnCo5B2", "space_group": "P4/mbm", "property": "magnetic moments under pressure", "method": {"name": "r²SCAN, from cells of slightly less and more volume with the shape and atoms relaxed, at 0 K", "program": "dft", "known_error": "In our tests of r²SCAN on three strongly magnetic metals, the net moment's fall with pressure was within 12% of the measured one in two of them, but three times too small in YFe₂, and in 29 crystals whose d ln m/d ln V was 1 or more, another meta-GGA found no magnetic order in half, and typically differed by a factor of two in the rest."}, "notes": ["The remaining notes are on the crystal's structure and ground state.", "r²SCAN puts the magnetic metals Cr, Fe and Co too low in energy beside many of their compounds, so one that has been made can seem unstable, most of all where that element is among its competing phases.", "r²SCAN can give a metal moments that are too large, or that the real one lacks, and can choose the wrong order."], "caution": "Some of these results are doubtful; see the notes after them.", "structure": {"cell": {"a": 8.468, "c": 2.929}, "sites": [["Ti", "4g", 0.1762, 0.6762, 0], ["Mn", "2a", 0, 0, 0], ["Co", "2c", 0, 0.5, 0.5], ["Co", "8j", 0.069, 0.2196, 0.5], ["B", "4g", 0.3795, 0.8795, 0]], "relaxed_in": "r²SCAN", "starting_structure": "a calculated one from the Open Quantum Materials Database"}, "values": {"log_moment_slope_with_log_volume": null, "hydrostatic_bulk_modulus_GPa": null}, "ground_state": {"method": "r²SCAN", "program": "dft", "energy_above_hull_meV_per_atom": 32, "magnetic_order": "ferromagnetic"}, "notes_on_the_results": {"notes": ["Under pressure the cell's shape doesn't follow smoothly, so the numbers that follow may be far off, and don't count as results. With 2% less and more volume (steps of 0.02 in ln V), and the shape and atoms relaxed, in the same magnetic order, the pressure changes by +4.64 and −3.55 GPa, which is a bulk modulus of 205 GPa. Each 1% of volume changes a by 0.36% and c by 0.28%. The integral of the spin density's size, which is 0.86 μB per atom, changes by −3.11% when squeezed and by +8.10% when stretched. Those make no single slope, as where the spin state changes. The squeezed side alone gives a d ln m/d ln V of 1.56 and the stretched side 4.05, and neither counts as a result."]}, "run_times": {"this_property": ["r²SCAN relaxation in a fixed cell, 7 runs (20 atoms, 396 k-points, spin-polarised): from 49 s (1 step) to 3.2 min (9 steps) on 16 vCPUs (Intel Xeon), summing to 11 min."]}}